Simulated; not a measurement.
{"formula": "Mo2N", "space_group": "I4_1/amd", "property": "relaxed structure and ground state", "method": {"name": "OFR2", "program": "VASP 6.6.1", "in_general": "The crystal is relaxed with density functional theory in VASP, a plane-wave PAW code, using OFR2, a meta-GGA functional that takes the density's Laplacian in place of the orbitals' kinetic energy, with spin. DFT starts from a learned potential's guess (PET-MAD or PET-OMat) where that lies near the starting structure, and from the starting structure too where the guess goes far. A few collinear magnetic orders are tried wherever a moment survives, and the relaxation keeps the starting symmetry unless such an order lowers it. All this is at 0 K, for perfectly ordered crystals, without zero-point energy, spin–orbit coupling, a Hubbard U or long-range dispersion forces. VASP gives the energies, forces and stresses, and our own optimiser moves the atoms and the cell, with the stress corrected for the finite cutoff. In our tests 14 of 17 magnets with up to four atoms gave a result, for 4 to 38 core-hours each, and most larger ones hadn't after three hours on 16 CPUs. Its stress missed its energy's slope by enough to move the volumes of elemental H, Mn and Fe by 4 to 5%, and its forces on Zr were noisy by up to 0.08 eV/Å. Two elements that it doesn't take here converged in it to energies that seem too low by over 0.1 eV per atom, and a compound could do the same.", "caveats": ["In our tests this functional took one or more elements, which it isn't run on, to energies that seem too low by over 0.1 eV per atom. A compound could do the same."]}, "values": {"volume_Å3_per_atom": 11.85, "density_g_per_cm3": 9.61, "formation_energy_eV_per_atom": -0.373, "band_gap_eV": 0.0, "magnetic_order": "none"}, "structure": {"origin_choice": 2, "cell": {"a": 4.239, "c": 7.915}, "sites": [["Mo", "8e", 0, 0.25, 0.1386], ["N", "4a", 0, 0.75, 0.125]], "relaxed_in": "OFR2", "starting_structure": "a measured one from the Crystallography Open Database", "before_relaxation": {"space_group": "I4_1/amd", "origin_choice": 2, "cell": {"a": 4.2, "c": 8}, "sites": [["Mo", "8e", 0, 0.25, 0.133], ["N", "4a", 0, 0.75, 0.125]]}}, "measured": ["Measured at an unlisted temperature: a = 4.200 Å and c = 8.000 Å (Monatshefte für Chemie 101, 127, 1970; COD 1541975). The relaxed volume is 0.8% larger. In the measured cell, the relaxed fractional coordinates put every atom within 0.05 Å of its measured place."], "notes_on_the_results": {"notes": ["Relaxed Mo₂N: space group I4_1/amd, 6 atoms in the primitive cell, 11.85 Å³ per atom, 9.61 g/cm³", "Neighbours: Mo has 3 N (1 at 2.09 and 2 at 2.12 Å) and 12 Mo at 2.76 to 3.05 Å. N has 6 Mo (2 at 2.09 and 4 at 2.12 Å) [NMo₆ octahedron].", "Formation energy: −0.373 eV per atom, from bcc Mo (space group Im-3m) and N₂ molecules.", "Magnetism: no moments. No lower state came from starting with parallel spins.", "Band gap (OFR2): none, so it is a metal. The density of states at the Fermi level, averaged over about 0.1 eV, is 0.72 per eV per atom."]}, "run_times": {"this_calculation": ["VASP, OFR2 single point, 4 runs (6 atoms): from 71 s (400 k-points, light settings) to 2.2 min (800 k-points) on 4 vCPUs (AMD EPYC), summing to 7.5 min.", "The learned potential PET-OMat, finite-difference Hessian to precondition DFT's relaxation, 2 runs (6 atoms): 8 to 9 s each on 4 vCPUs (AMD EPYC).", "VASP, OFR2 relaxation (6 atoms, 245 k-points, 5 steps): 4.4 min on 4 vCPUs (AMD EPYC).", "VASP, OFR2 relaxation (6 atoms, 800 k-points, 4 steps): 3.2 min on 16 vCPUs (AMD EPYC).", "VASP, OFR2 single point with band energies (6 atoms, 600 k-points, bands at 153 k-points): 1.8 min on 16 vCPUs (AMD EPYC).", "Together these used 2.1 vCPU-hours."]}}